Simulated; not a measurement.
{"material": "amorphous Zn₀.₇Zr₀.₃O₁.₃ on Si", "family": "amorphous insulators on silicon, germanium and other cubic channels", "design": {"channel": "Si", "host": "Zn", "guest": "Zr", "share": 0.3, "nitrogen": 0}, "what": "one periodic stack of amorphous Zn₀.₇Zr₀.₃O₁.₃ and Si(001), with two interfaces", "formula": "Zn42Zr18O94Si88", "method": "A stack is periodic, with two abrupt interfaces on Si(001), and has no native oxide, interlayer, hydrogen or fixed charge. The insulator has just enough extra anions to take the electrons of the faces' cut bonds. The insulator was melted and quenched between the faces by the learned potential PET-MAD, with every mass set to 25 u, under restraints that keep the channel whole, its back bonds free of anions, the anions apart and the film unpolarised. Then r²SCAN relaxed it for up to about eight steps at one k-point, with the channel's inner planes held, and lined up the two sides by the potentials at their atoms. The insulator's edges are medians over 6 cells of the glass alone, which PET-MAD quenched and r²SCAN relaxed. They are from PBE0 with 1/ε∞ of exact exchange, in one snapshot of PET-MAD's zero-point and 300 K vibrations. The channel's edges are HSE06's at r²SCAN's lattice, with the valence edge raised as spin–orbit coupling raises r²SCAN's. The code is our DFT code, but for the channel's lattice and spin–orbit shift and the glass's ε∞, which are VASP's.", "check_against_measurements": {"summary": "This method failed its check, against internal photoemission from one group on 12 channels and photoemission from seven groups on silicon. Between channels, a change in the insulator's conduction edge over the channel's valence edge was 0.68 eV off (root mean square), where 0.5 was allowed and predicting no change gives 0.70. A change of insulator was 0.69 eV off for electrons, against 0.64, and 0.87 for holes, against 0.92. Without silica, both were about twice as far off as predicting no change. Against internal photoemission, the conduction edges of insulators other than silica lay 0.5 eV too low on silicon, on average, and 0.5 eV too high on germanium. Barriers for holes were 0.7 eV too high on average, and Al₂O₃'s and HfO₂'s on silicon 0.9 to 2.3 eV too high. Nine of the alloy channels weren't compared, SiGe among them. The channel's gap, which the barrier for electrons subtracts, is unchecked, as are the density, the permittivity and the bonds.", "properties": {}}, "caveats": ["The potential feels no long-range field, and it sets where the ions near the interface end up, and so the interface's dipole. Melting eight pairs again in r²SCAN moved their mean barriers by up to 0.7 eV, and the standard errors leave that out.", "A stack has a gap if r²SCAN gives it over 0.3 eV at its one k-point. The others are averaged in, and the mean is unsound if they are the majority.", "By our own rule, a cell is partly crystallised if its cations' strongest Bragg peak is over half a perfect crystal's. Glassy ones have 0.15 to 0.4 of it, and some lie between.", "The hybrid's gaps of these glasses can miss those of real films by about 2 eV either way. Silica's is 9.9 eV against a measured 8.9 (Afanas'ev and Stesmans, 2000)."], "this_stack": {"electron_barrier_ev": 0.263, "hole_barrier_ev": 2.821, "r2scan_gap_at_one_k_point_ev": 1.164}, "mean_of_all_stacks": {"electron_barrier_ev": 0.128, "hole_barrier_ev": 2.956, "percent_with_a_gap": 80.0}, "partly_crystallised": false, "strongest_bragg_peak_of_the_cations": 0.26, "mean_atom_of_the_channel_faces": {"bonds_to_insulator_anions": 2.0, "bonds_to_insulator_cations": 0.0, "bonds_along_the_face": 0.0, "share_with_under_four_bonds": 0.0}, "largest_force_left_ev_angstrom": 0.078, "quench_ps": 15.3, "structure_from_learned_potential": {"lattice_angstrom": [[10.88, 0.0, 0.0], [0.0, 10.88, 0.0], [0.0, 0.0, 32.531]], "sites_fractional": [["Si", 0.0187, 0.0259, 0.4201], ["Si", 0.2265, 0.2313, 0.4172], ["Si", 0.9755, 0.4727, 0.4191], ["Si", 0.2836, 0.7684, 0.4172], ["Si", 0.4761, 0.9917, 0.4209], ["Si", 0.7667, 0.2659, 0.4171], ["Si", 0.5231, 0.529, 0.4166], ["Si", 0.735, 0.734, 0.4194], ["Si", 0.124, 0.3773, 0.3768], ["Si", 0.3705, 0.1254, 0.3759], ["Si", 0.1254, 0.8742, 0.3804], ["Si", 0.3823, 0.6299, 0.3733], ["Si", 0.6239, 0.3757, 0.3771], ["Si", 0.8782, 0.1276, 0.3759], ["Si", 0.6283, 0.8845, 0.3802], ["Si", 0.8771, 0.6255, 0.3781], ["Si", 0.0023, 0.2516, 0.3339], ["Si", 0.2472, 0.9974, 0.3349], ["Si", 0.0017, 0.7512, 0.3365], ["Si", 0.2513, 0.5016, 0.335], ["Si", 0.4987, 0.2511, 0.3353], ["Si", 0.7517, 0.0017, 0.3356], ["Si", 0.5075, 0.7585, 0.3343], ["Si", 0.7505, 0.501, 0.335], ["Si", 0.125, 0.125, 0.2926], ["Si", 0.375, 0.375, 0.2926], ["Si", 0.125, 0.625, 0.2926], ["Si", 0.375, 0.875, 0.2926], ["Si", 0.625, 0.125, 0.2926], ["Si", 0.875, 0.375, 0.2926], ["Si", 0.625, 0.625, 0.2926], ["Si", 0.875, 0.875, 0.2926], ["Si", 0.0, 0.0, 0.2508], ["Si", 0.25, 0.25, 0.2508], ["Si", 0.0, 0.5, 0.2508], ["Si", 0.25, 0.75, 0.2508], ["Si", 0.5, 0.0, 0.2508], ["Si", 0.75, 0.25, 0.2508], ["Si", 0.5, 0.5, 0.2508], ["Si", 0.75, 0.75, 0.2508], ["Si", 0.125, 0.375, 0.209], ["Si", 0.375, 0.125, 0.209], ["Si", 0.125, 0.875, 0.209], ["Si", 0.375, 0.625, 0.209], ["Si", 0.625, 0.375, 0.209], ["Si", 0.875, 0.125, 0.209], ["Si", 0.625, 0.875, 0.209], ["Si", 0.875, 0.625, 0.209], ["Si", 0.0, 0.25, 0.1672], ["Si", 0.25, 0.0, 0.1672], ["Si", 0.0, 0.75, 0.1672], ["Si", 0.25, 0.5, 0.1672], ["Si", 0.5, 0.25, 0.1672], ["Si", 0.75, 0.0, 0.1672], ["Si", 0.5, 0.75, 0.1672], ["Si", 0.75, 0.5, 0.1672], ["Si", 0.125, 0.125, 0.1254], ["Si", 0.375, 0.375, 0.1254], ["Si", 0.125, 0.625, 0.1254], ["Si", 0.375, 0.875, 0.1254], ["Si", 0.625, 0.125, 0.1254], ["Si", 0.875, 0.375, 0.1254], ["Si", 0.625, 0.625, 0.1254], ["Si", 0.875, 0.875, 0.1254], ["Si", 0.0018, 0.9961, 0.0818], ["Si", 0.2528, 0.2477, 0.0833], ["Si", 0.9985, 0.5023, 0.0854], ["Si", 0.2478, 0.7537, 0.083], ["Si", 0.4971, 0.0022, 0.0842], ["Si", 0.7477, 0.2532, 0.0827], ["Si", 0.5036, 0.4992, 0.0819], ["Si", 0.7518, 0.7487, 0.0823], ["Si", 0.1262, 0.3788, 0.0461], ["Si", 0.3767, 0.1257, 0.0393], ["Si", 0.128, 0.8758, 0.0364], ["Si", 0.3768, 0.6291, 0.0432], ["Si", 0.6334, 0.3836, 0.0366], ["Si", 0.8698, 0.1196, 0.0428], ["Si", 0.6212, 0.8759, 0.0437], ["Si", 0.8818, 0.6238, 0.0403], ["Si", 0.9891, 0.2623, 0.0077], ["Si", 0.2825, 0.9764, 0.9954], ["Si", 0.0271, 0.7189, 0.997], ["Si", 0.2352, 0.5173, 0.0045], ["Si", 0.5236, 0.2341, 0.9993], ["Si", 0.721, 0.0168, 0.0013], ["Si", 0.4869, 0.7665, 0.0006], ["Si", 0.7967, 0.4787, 0.9941], ["Zn", 0.2217, 0.5, 0.5761], ["Zr", 0.1771, 0.0759, 0.6864], ["Zn", 0.5882, 0.1787, 0.9131], ["O", 0.7562, 0.9757, 0.8599], ["Zr", 0.7194, 0.8124, 0.6449], ["Zr", 0.2025, 0.4636, 0.7811], ["O", 0.2079, 0.373, 0.625], ["O", 0.6536, 0.4819, 0.6583], ["O", 0.7167, 0.1992, 0.4565], ["O", 0.4623, 0.5032, 0.461], ["O", 0.923, 0.2658, 0.5142], ["Zn", 0.5931, 0.9622, 0.8688], ["Zn", 0.4896, 0.2995, 0.5746], ["O", 0.0375, 0.1989, 0.6674], ["Zn", 0.7868, 0.8351, 0.735], ["Zn", 0.3844, 0.2669, 0.6458], ["O", 0.8225, 0.3502, 0.6024], ["O", 0.5336, 0.7241, 0.5248], ["O", 0.0103, 0.2355, 0.8747], ["O", 0.2346, 0.8141, 0.8706], ["Zn", 0.9533, 0.6316, 0.6671], ["O", 0.9404, 0.2895, 0.7782], ["O", 0.8873, 0.3596, 0.9906], ["Zn", 0.1472, 0.6071, 0.4898], ["O", 0.2489, 0.6059, 0.8204], ["Zn", 0.0085, 0.9662, 0.7669], ["O", 0.4073, 0.7267, 0.6697], ["O", 0.6297, 0.6298, 0.4289], ["O", 0.385, 0.8692, 0.9847], ["O", 0.7822, 0.7724, 0.465], ["O", 0.1359, 0.8312, 0.7795], ["O", 0.8462, 0.9522, 0.6313], ["Zr", 0.4, 0.4133, 0.9162], ["Zr", 0.9569, 0.324, 0.7145], ["O", 0.2809, 0.5229, 0.5219], ["Zn", 0.5481, 0.0814, 0.604], ["Zr", 0.3721, 0.7424, 0.8271], ["Zn", 0.646, 0.6419, 0.7896], ["O", 0.0794, 0.5428, 0.8968], ["Zn", 0.8638, 0.0648, 0.6784], ["O", 0.8587, 0.4809, 0.8607], ["O", 0.2166, 0.0626, 0.5228], ["O", 0.8504, 0.4672, 0.7327], ["Zn", 0.0723, 0.6971, 0.8128], ["O", 0.2847, 0.2711, 0.4608], ["Zn", 0.4419, 0.5113, 0.7314], ["Zn", 0.6992, 0.3067, 0.6582], ["Zn", 0.359, 0.2329, 0.7469], ["O", 0.25, 0.0207, 0.9485], ["Zn", 0.7019, 0.6955, 0.514], ["O", 0.4786, 0.8289, 0.8753], ["O", 0.8018, 0.5271, 0.9464], ["O", 0.3285, 0.176, 0.693], ["Zr", 0.905, 0.6219, 0.8996], ["Zr", 0.2413, 0.7972, 0.6389], ["O", 0.6137, 0.9221, 0.6016], ["O", 0.8141, 0.7092, 0.6915], ["Zr", 0.1249, 0.145, 0.9166], ["O", 0.6217, 0.1237, 0.9863], ["Zn", 0.0061, 0.9427, 0.6028], ["Zr", 0.715, 0.5148, 0.5957], ["Zn", 0.1971, 0.7493, 0.7305], ["Zn", 0.8642, 0.113, 0.8718], ["O", 0.2861, 0.6025, 0.6199], ["Zn", 0.339, 0.9446, 0.8995], ["O", 0.0058, 0.4503, 0.6658], ["Zn", 0.2778, 0.9678, 0.7684], ["Zr", 0.34, 0.1912, 0.8451], ["O", 0.9074, 0.9553, 0.7209], ["O", 0.2692, 0.5818, 0.7343], ["O", 0.582, 0.4792, 0.9081], ["O", 0.469, 0.2598, 0.5183], ["Zn", 0.919, 0.8479, 0.4966], ["O", 0.1466, 0.3765, 0.7264], ["O", 0.1596, 0.9863, 0.629], ["O", 0.2427, 0.8962, 0.6967], ["Zn", 0.1043, 0.3858, 0.8743], ["O", 0.2219, 0.0621, 0.8663], ["Zn", 0.74, 0.3987, 0.8988], ["O", 0.3812, 0.1563, 0.5959], ["Zr", 0.0402, 0.1182, 0.518], ["O", 0.1367, 0.6195, 0.9859], ["O", 0.6368, 0.8717, 0.6953], ["Zr", 0.4676, 0.5743, 0.6388], ["Zn", 0.6083, 0.1584, 0.4976], ["Zn", 0.7203, 0.5614, 0.7073], ["O", 0.3943, 0.3902, 0.7724], ["O", 0.4001, 0.8275, 0.7728], ["O", 0.118, 0.135, 0.4339], ["O", 0.0726, 0.768, 0.6033], ["O", 0.7794, 0.7514, 0.7866], ["O", 0.6789, 0.4587, 0.7968], ["Zn", 0.8123, 0.8254, 0.8385], ["O", 0.0289, 0.5354, 0.7926], ["Zn", 0.7645, 0.9612, 0.5655], ["Zn", 0.4996, 0.8081, 0.5741], ["O", 0.0362, 0.4882, 0.5701], ["Zr", 0.5646, 0.6622, 0.9008], ["Zn", 0.4916, 0.7915, 0.719], ["O", 0.064, 0.2011, 0.9705], ["Zn", 0.0522, 0.1885, 0.8126], ["O", 0.3696, 0.1128, 0.79], ["O", 0.4675, 0.0814, 0.8832], ["O", 0.0647, 0.1921, 0.5764], ["Zn", 0.2685, 0.0309, 0.5797], ["Zn", 0.8029, 0.2365, 0.5564], ["O", 0.1916, 0.3102, 0.8193], ["Zn", 0.8992, 0.9041, 0.9362], ["O", 0.0299, 0.7176, 0.5128], ["O", 0.2668, 0.7023, 0.4614], ["O", 0.343, 0.8637, 0.5924], ["O", 0.8089, 0.2262, 0.6933], ["O", 0.3746, 0.5943, 0.8997], ["O", 0.7389, 0.7084, 0.8853], ["O", 0.68, 0.1169, 0.5518], ["O", 0.8424, 0.6383, 0.6176], ["O", 0.5656, 0.2396, 0.6306], ["O", 0.865, 0.3754, 0.4295], ["Zn", 0.3534, 0.1309, 0.4955], ["Zn", 0.0837, 0.9202, 0.858], ["O", 0.3797, 0.8787, 0.4276], ["O", 0.8137, 0.7943, 0.5501], ["Zn", 0.3711, 0.3904, 0.494], ["O", 0.9741, 0.7572, 0.8586], ["O", 0.0011, 0.0056, 0.9066], ["O", 0.4871, 0.2764, 0.9523], ["O", 0.5505, 0.7094, 0.9602], ["O", 0.9671, 0.746, 0.951], ["O", 0.2519, 0.2897, 0.9006], ["O", 0.9453, 0.9945, 0.5483], ["O", 0.5166, 0.6252, 0.831], ["O", 0.123, 0.6715, 0.6791], ["O", 0.5294, 0.4714, 0.586], ["O", 0.7977, 0.5436, 0.5382], ["O", 0.4916, 0.0504, 0.4667], ["O", 0.742, 0.2273, 0.8955], ["O", 0.987, 0.0272, 0.8214], ["O", 0.026, 0.4995, 0.4656], ["Zn", 0.4073, 0.6456, 0.4966], ["Zn", 0.518, 0.4363, 0.8179], ["Zr", 0.8605, 0.4463, 0.7972], ["O", 0.4522, 0.3336, 0.8589], ["Zr", 0.0286, 0.3269, 0.6124], ["Zr", 0.1977, 0.4954, 0.6775], ["O", 0.3912, 0.4404, 0.6767], ["O", 0.1433, 0.0811, 0.7469], ["O", 0.6078, 0.6822, 0.6146], ["O", 0.5708, 0.6268, 0.7341], ["Zn", 0.9274, 0.4406, 0.512], ["O", 0.9733, 0.9926, 0.4668], ["Zn", 0.2102, 0.6536, 0.8959], ["O", 0.3057, 0.4501, 0.9679], ["O", 0.7552, 0.9489, 0.9595], ["Zr", 0.9602, 0.6717, 0.5671]]}, "structure_after_r2scan": {"lattice_angstrom": [[10.88, 0.0, 0.0], [0.0, 10.88, 0.0], [0.0, 0.0, 32.531]], "sites_fractional": [["Si", 0.0179, 0.0233, 0.4184], ["Si", 0.2256, 0.2285, 0.417], ["Si", 0.9717, 0.4725, 0.4167], ["Si", 0.281, 0.7659, 0.4169], ["Si", 0.4738, 0.9879, 0.4213], ["Si", 0.7622, 0.2659, 0.4165], ["Si", 0.5225, 0.5277, 0.4158], ["Si", 0.7346, 0.7312, 0.4185], ["Si", 0.1234, 0.3753, 0.3769], ["Si", 0.3708, 0.1238, 0.3764], ["Si", 0.1242, 0.8717, 0.3799], ["Si", 0.3811, 0.629, 0.3733], ["Si", 0.6214, 0.3748, 0.3765], ["Si", 0.8764, 0.1274, 0.3762], ["Si", 0.6271, 0.8835, 0.3809], ["Si", 0.8751, 0.6252, 0.3766], ["Si", 0.0013, 0.2501, 0.3338], ["Si", 0.2472, 0.9966, 0.3349], ["Si", 0.001, 0.7504, 0.3354], ["Si", 0.2504, 0.5008, 0.3348], ["Si", 0.4973, 0.2494, 0.3349], ["Si", 0.7504, 0.0009, 0.3355], ["Si", 0.5067, 0.7578, 0.3343], ["Si", 0.7487, 0.4994, 0.3343], ["Si", 0.125, 0.125, 0.2926], ["Si", 0.375, 0.375, 0.2926], ["Si", 0.125, 0.625, 0.2926], ["Si", 0.375, 0.875, 0.2926], ["Si", 0.625, 0.125, 0.2926], ["Si", 0.875, 0.375, 0.2926], ["Si", 0.625, 0.625, 0.2926], ["Si", 0.875, 0.875, 0.2926], ["Si", 0.0, 0.0, 0.2508], ["Si", 0.25, 0.25, 0.2508], ["Si", 0.0, 0.5, 0.2508], ["Si", 0.25, 0.75, 0.2508], ["Si", 0.5, 0.0, 0.2508], ["Si", 0.75, 0.25, 0.2508], ["Si", 0.5, 0.5, 0.2508], ["Si", 0.75, 0.75, 0.2508], ["Si", 0.125, 0.375, 0.209], ["Si", 0.375, 0.125, 0.209], ["Si", 0.125, 0.875, 0.209], ["Si", 0.375, 0.625, 0.209], ["Si", 0.625, 0.375, 0.209], ["Si", 0.875, 0.125, 0.209], ["Si", 0.625, 0.875, 0.209], ["Si", 0.875, 0.625, 0.209], ["Si", 0.0, 0.25, 0.1672], ["Si", 0.25, 0.0, 0.1672], ["Si", 0.0, 0.75, 0.1672], ["Si", 0.25, 0.5, 0.1672], ["Si", 0.5, 0.25, 0.1672], ["Si", 0.75, 0.0, 0.1672], ["Si", 0.5, 0.75, 0.1672], ["Si", 0.75, 0.5, 0.1672], ["Si", 0.125, 0.125, 0.1254], ["Si", 0.375, 0.375, 0.1254], ["Si", 0.125, 0.625, 0.1254], ["Si", 0.375, 0.875, 0.1254], ["Si", 0.625, 0.125, 0.1254], ["Si", 0.875, 0.375, 0.1254], ["Si", 0.625, 0.625, 0.1254], ["Si", 0.875, 0.875, 0.1254], ["Si", 0.0009, 0.9965, 0.0819], ["Si", 0.2516, 0.2481, 0.0835], ["Si", 0.9993, 0.5007, 0.0855], ["Si", 0.2482, 0.7519, 0.083], ["Si", 0.4981, 0.0008, 0.0841], ["Si", 0.7478, 0.2525, 0.0829], ["Si", 0.5034, 0.4989, 0.0823], ["Si", 0.7524, 0.7484, 0.0824], ["Si", 0.1244, 0.3769, 0.0453], ["Si", 0.3735, 0.1234, 0.0399], ["Si", 0.1254, 0.8732, 0.0366], ["Si", 0.3767, 0.6267, 0.043], ["Si", 0.631, 0.3816, 0.0369], ["Si", 0.8692, 0.12, 0.0424], ["Si", 0.6224, 0.8742, 0.0431], ["Si", 0.8806, 0.621, 0.0405], ["Si", 0.9862, 0.2624, 0.0068], ["Si", 0.2809, 0.9719, 0.9967], ["Si", 0.027, 0.7139, 0.9974], ["Si", 0.2346, 0.5155, 0.0045], ["Si", 0.5189, 0.2321, 0.0005], ["Si", 0.72, 0.018, 0.0011], ["Si", 0.4861, 0.7646, 0.001], ["Si", 0.793, 0.4763, 0.9952], ["Zn", 0.2188, 0.4896, 0.5752], ["Zr", 0.175, 0.0573, 0.6858], ["Zn", 0.5823, 0.1624, 0.9177], ["O", 0.7491, 0.9751, 0.859], ["Zr", 0.72, 0.7966, 0.6434], ["Zr", 0.1987, 0.4413, 0.7821], ["O", 0.2005, 0.3517, 0.626], ["O", 0.6484, 0.4741, 0.6583], ["O", 0.7095, 0.2038, 0.4564], ["O", 0.462, 0.4981, 0.4601], ["O", 0.9232, 0.2547, 0.5092], ["Zn", 0.5867, 0.9528, 0.868], ["Zn", 0.4884, 0.2855, 0.5755], ["O", 0.0317, 0.1771, 0.6704], ["Zn", 0.7807, 0.8283, 0.7335], ["Zn", 0.3879, 0.2472, 0.6475], ["O", 0.8134, 0.3458, 0.603], ["O", 0.5312, 0.7138, 0.5235], ["O", 0.0035, 0.2231, 0.8742], ["O", 0.2279, 0.7982, 0.873], ["Zn", 0.9496, 0.617, 0.6666], ["O", 0.9305, 0.2663, 0.7794], ["O", 0.8861, 0.3599, 0.9883], ["Zn", 0.1444, 0.5965, 0.4888], ["O", 0.2438, 0.5852, 0.8207], ["Zn", 0.0115, 0.9435, 0.7655], ["O", 0.4015, 0.7072, 0.671], ["O", 0.6301, 0.6268, 0.429], ["O", 0.3846, 0.867, 0.9845], ["O", 0.7854, 0.7661, 0.4643], ["O", 0.1329, 0.8054, 0.7791], ["O", 0.8462, 0.9371, 0.6303], ["Zr", 0.3932, 0.4044, 0.9158], ["Zr", 0.9484, 0.3053, 0.7163], ["O", 0.2778, 0.5129, 0.5209], ["Zn", 0.5541, 0.0696, 0.6044], ["Zr", 0.3619, 0.7243, 0.8286], ["Zn", 0.6436, 0.6327, 0.7911], ["O", 0.0692, 0.5373, 0.8992], ["Zn", 0.87, 0.0548, 0.676], ["O", 0.8539, 0.4677, 0.8634], ["O", 0.2112, 0.0703, 0.5261], ["O", 0.8443, 0.4503, 0.7355], ["Zn", 0.0689, 0.676, 0.8144], ["O", 0.2828, 0.2658, 0.4613], ["Zn", 0.4384, 0.4925, 0.7321], ["Zn", 0.7, 0.3008, 0.6567], ["Zn", 0.3524, 0.2117, 0.7484], ["O", 0.245, 0.0137, 0.9495], ["Zn", 0.699, 0.6879, 0.5116], ["O", 0.472, 0.819, 0.875], ["O", 0.7883, 0.527, 0.9475], ["O", 0.3268, 0.1568, 0.6938], ["Zr", 0.8945, 0.6163, 0.8999], ["Zr", 0.2365, 0.7781, 0.6377], ["O", 0.6142, 0.9094, 0.6009], ["O", 0.8125, 0.695, 0.6918], ["Zr", 0.1226, 0.1328, 0.917], ["O", 0.6175, 0.1227, 0.9863], ["Zn", 0.0054, 0.9315, 0.6007], ["Zr", 0.7089, 0.5058, 0.5937], ["Zn", 0.1986, 0.7293, 0.73], ["Zn", 0.8537, 0.1064, 0.8783], ["O", 0.2842, 0.5842, 0.6196], ["Zn", 0.3359, 0.9325, 0.9008], ["O", 0.9965, 0.4319, 0.6671], ["Zn", 0.2801, 0.9488, 0.7698], ["Zr", 0.3362, 0.1776, 0.8449], ["O", 0.905, 0.9459, 0.7203], ["O", 0.2645, 0.5597, 0.7348], ["O", 0.5732, 0.4716, 0.9077], ["O", 0.4692, 0.2516, 0.519], ["Zn", 0.9226, 0.8384, 0.496], ["O", 0.1392, 0.3579, 0.7272], ["O", 0.1587, 0.9743, 0.6271], ["O", 0.2324, 0.8738, 0.694], ["Zn", 0.084, 0.3767, 0.881], ["O", 0.2194, 0.0487, 0.8671], ["Zn", 0.7326, 0.3913, 0.9025], ["O", 0.3842, 0.139, 0.5966], ["Zr", 0.0331, 0.1062, 0.5159], ["O", 0.1405, 0.6206, 0.984], ["O", 0.6326, 0.8524, 0.6937], ["Zr", 0.4648, 0.5583, 0.6394], ["Zn", 0.6107, 0.1499, 0.4988], ["Zn", 0.7185, 0.5486, 0.7084], ["O", 0.3911, 0.3715, 0.773], ["O", 0.3935, 0.8077, 0.7731], ["O", 0.1179, 0.1305, 0.433], ["O", 0.067, 0.753, 0.6038], ["O", 0.7634, 0.7554, 0.7864], ["O", 0.6761, 0.4515, 0.7993], ["Zn", 0.8135, 0.8283, 0.837], ["O", 0.0236, 0.5122, 0.7955], ["Zn", 0.7654, 0.947, 0.5646], ["Zn", 0.5004, 0.7931, 0.574], ["O", 0.0353, 0.4782, 0.575], ["Zr", 0.5593, 0.6553, 0.9014], ["Zn", 0.4903, 0.7724, 0.7192], ["O", 0.0583, 0.2, 0.9688], ["Zn", 0.0451, 0.1678, 0.8145], ["O", 0.374, 0.0933, 0.7917], ["O", 0.463, 0.0708, 0.8855], ["O", 0.0076, 0.1752, 0.5783], ["Zn", 0.2727, 0.0129, 0.5798], ["Zn", 0.8227, 0.2183, 0.5591], ["O", 0.1899, 0.2815, 0.8156], ["Zn", 0.8983, 0.8959, 0.9392], ["O", 0.0318, 0.709, 0.5142], ["O", 0.2619, 0.6975, 0.461], ["O", 0.3411, 0.845, 0.5919], ["O", 0.8034, 0.2137, 0.6921], ["O", 0.3683, 0.5879, 0.8997], ["O", 0.7316, 0.703, 0.8839], ["O", 0.6886, 0.1071, 0.552], ["O", 0.836, 0.6278, 0.6173], ["O", 0.5657, 0.2272, 0.6309], ["O", 0.8574, 0.3795, 0.4307], ["Zn", 0.3508, 0.1265, 0.4959], ["Zn", 0.0808, 0.9048, 0.8591], ["O", 0.3757, 0.8764, 0.4286], ["O", 0.8074, 0.7764, 0.5508], ["Zn", 0.3753, 0.3833, 0.4934], ["O", 0.9666, 0.7451, 0.8578], ["O", 0.9957, 0.9966, 0.9069], ["O", 0.478, 0.2719, 0.9535], ["O", 0.548, 0.7067, 0.9602], ["O", 0.9642, 0.7383, 0.9513], ["O", 0.2408, 0.2831, 0.8995], ["O", 0.9477, 0.9686, 0.5443], ["O", 0.5097, 0.6133, 0.8314], ["O", 0.1203, 0.6482, 0.6786], ["O", 0.5247, 0.4587, 0.5859], ["O", 0.7927, 0.5283, 0.5359], ["O", 0.4901, 0.0445, 0.4677], ["O", 0.7342, 0.2203, 0.9005], ["O", 0.9888, 0.0027, 0.8201], ["O", 0.0178, 0.5014, 0.4635], ["Zn", 0.4025, 0.6396, 0.4954], ["Zn", 0.5144, 0.425, 0.819], ["Zr", 0.8562, 0.4244, 0.7997], ["O", 0.4453, 0.3217, 0.8592], ["Zr", 0.0199, 0.3216, 0.6134], ["Zr", 0.1933, 0.4738, 0.6786], ["O", 0.3873, 0.422, 0.677], ["O", 0.1509, 0.0551, 0.747], ["O", 0.6005, 0.671, 0.6137], ["O", 0.5671, 0.6082, 0.7355], ["Zn", 0.892, 0.423, 0.4992], ["O", 0.9727, 0.9861, 0.465], ["Zn", 0.2032, 0.6448, 0.9039], ["O", 0.2992, 0.4464, 0.967], ["O", 0.7545, 0.9583, 0.9576], ["Zr", 0.9571, 0.6562, 0.5663]]}, "definitions": "The barrier for holes is the channel's valence edge less the insulator's, and that for electrons is the insulator's conduction edge less the channel's. By our own rule, the glass's valence edge passes over one filled level for every 20 anions, which in oxides usually puts it 0.2 to 0.7 eV under the highest, and with nitrogen can put it further. Its conduction edge passes over up to as many empty levels that are spread over fewer than ten atoms.", "run_times": ["r²SCAN and HSE06 on the channel's crystal in our DFT code (8 atoms): 26 s on 16 vCPUs (Intel Xeon).", "melt, quench and vibrations of the glass with PET-MAD, 6 runs (122 atoms): 2,888 to 3,012 s each on 4 vCPUs (AMD EPYC).", "r²SCAN relaxation of the glass in our DFT code, 6 runs (122 atoms): 126 to 508 s each on 16 vCPUs (AMD EPYC).", "levels of the glass in our DFT code, once with HSE06 and twice with dielectric-dependent PBE0, 6 runs (122 atoms): 383 to 909 s each on 16 vCPUs (AMD EPYC, Intel Xeon).", "melt and quench of the insulator on the channel with PET-MAD, 10 runs (242 atoms): 646 to 1,428 s each on 16 vCPUs (AMD EPYC, Intel Xeon).", "r²SCAN relaxation of the stack in our DFT code, 10 runs (242 atoms): 159 to 606 s each on 16 vCPUs (AMD EPYC, Intel Xeon)."]}